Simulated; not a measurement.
{"formula": "C9H7BrCuN3O2", "space_group": "P-1", "property": "surface energy and band edges", "of": {"face": "(1 1 1)", "termination": "CNH2Br, with CuC4N2H at 0.30 Å beneath it as cut"}, "method": {"name": "r²SCAN+rVV10 on a slab, with HSE06 for the band edges that are marked so", "program": "dft", "known_error": "In our tests on ten faces, ionisation energies were on average 0.4 eV off in HSE06 and 0.8 in r²SCAN, and up to 1.1 and 1.7 too low (MgO), and seven faces' affinities 0.3 and 0.4 eV off on average, and up to 0.9 and 1.2; the surface energy is untested."}, "notes": ["Layers, chains or molecules can stay where the learned potential left them, with forces under the limit, so the outer atoms' moves are unsure.", "The cut breaks 1.3 Cu–Br (2.47 Å) bonds per nm², besides 0.7 Cu–Cu (2.73 Å) contacts, for the two new faces together.", "The slab is bare and stoichiometric. A learned potential (PET-OMat) chose its cut and starting positions, from which r²SCAN+rVV10 relaxed it, with its middle held. A reconstruction may have been missed.", "The remaining notes are on the crystal's structure and ground state.", "r²SCAN binds monovalent Cu in halides too weakly against divalent Cu and the metal, by 0.3 to 0.5 eV for each Cu atom in our tests against measurement. So it makes the real CuCl, CuBr and CuI unstable, and halides with less Cu too stable.", "r²SCAN+rVV10 puts Cu's and Ag's filled d levels too high, so such a compound's gap is typically 0.6 to 1.1 eV too narrow, and can close."], "caution": "The crystal's structure or ground state is in some doubt; see the notes after the results.", "values": {"surface_energy_J_per_m2": 0.16, "ionisation_energy_eV": 4.61, "electron_affinity_eV": 3.43, "ionisation_energy_hse06_eV": 5.39, "electron_affinity_hse06_eV": 3.12, "gap_at_face_eV": 1.18, "tensile_surface_stress_averaged_over_directions_N_per_m": 0.2, "outer_atoms_move_out_from_slab_middle_A": {"Br": 0.07, "C": 0.33, "N": 0.38, "H": {"least": 0.0, "greatest": 0.5}}}, "structure": {"cell": {"a": 3.817, "b": 6.545, "c": 18.877, "alpha": 93.52, "beta": 91.83, "gamma": 96.35}, "sites": [["Cu", "2i", 0.1232, 0.198, 0.0222], ["C", "2i", -0.0036, 0.9107, 0.8284], ["C", "2i", 0.1529, 0.6196, 0.8501], ["C", "2i", 0.2036, 0.8342, 0.4307], ["C", "2i", 0.474, 0.3469, 0.746], ["C", "2i", 0.3789, 0.5392, 0.7302], ["C", "2i", 0.442, 0.5116, 0.3894], ["C", "2i", 0.3482, 0.7053, 0.3745], ["C", "2i", 0.6106, 0.2255, 0.6935], ["C", "2i", 0.4215, 0.6113, 0.6627], ["O", "2i", 0.1733, 0.78, 0.492], ["O", "2i", 0.1117, 0.0097, 0.4103], ["N", "2i", -0.0023, 0.2254, 0.1198], ["N", "2i", 0.1303, 0.8487, 0.7688], ["N", "2i", 0.2309, 0.6619, 0.783], ["H", "2i", 0.1113, 0.9444, 0.1639], ["H", "2i", 0.2106, 0.4835, 0.8757], ["H", "2i", 0.0076, 0.0892, 0.4509], ["H", "2i", 0.4416, 0.2914, 0.7986], ["H", "2i", 0.4072, 0.4571, 0.442], ["H", "2i", 0.6843, 0.0757, 0.7049], ["H", "2i", 0.345, 0.7605, 0.6516], ["Br", "2i", 0.4027, 0.7583, 0.053]], "relaxed_in": "r²SCAN+rVV10", "starting_structure": "a measured one from the Crystallography Open Database", "slab": {"atoms": 276, "thickness_A": 18.3, "surface_cell": {"a": 7.93, "b": 19.38, "gamma": 85.5}}}, "ground_state": {"method": "r²SCAN+rVV10", "program": "dft", "energy_above_hull_meV_per_atom": 228, "magnetic_order": "none"}, "notes_on_the_results": {"notes": ["Another cut of this face gives 0.21 J/m².", "The remaining notes are on the crystal's structure and ground state.", "The crystal's relaxation moved far from the starting structure.", "Its volume ends 10% smaller and its cell's b ends 13% shorter than in the measured structure from which it began. The calculation leaves out thermal and zero-point expansion."]}, "run_times": {"this_property": ["The learned potential PET-OMat, first guess at the structure, which DFT may not use (46 atoms): 37 s on 4 vCPUs (AMD EPYC).", "The learned potential PET-OMat, screening and relaxations of candidate slabs, 6 runs: from 7 s (at most 128 atoms) to 28 min (at most 200 atoms, 11 faces) on 16 vCPUs (AMD EPYC), summing to 57 min.", "r²SCAN+rVV10 relaxation in a fixed cell, 10 runs (3 k-points, cell with vacuum): from 2.0 min (184 atoms, 14 steps) to 6.7 min (276 atoms, 22 steps) on 16 vCPUs (AMD EPYC), summing to 35 min.", "r²SCAN+rVV10 single point, 18 runs: from 11 s (46 atoms, 32 k-points) to 1.9 min (276 atoms, 6 k-points, cell with vacuum) on 16 vCPUs (AMD EPYC), summing to 17 min.", "r²SCAN+rVV10 single point with band energies, 7 runs: from 7 s (46 atoms, 18 k-points, bands at 1 k-point) to 3.5 min (276 atoms, 6 k-points, bands at 11 k-points, cell with vacuum) on 16 vCPUs (AMD EPYC), summing to 16 min.", "HSE06 single point with band energies (46 atoms, 36 k-points, bands at 4 k-points): 79 s on 32 vCPUs (AMD EPYC).", "HSE06 single point, 5 runs (184 atoms, 2 k-points, cell with vacuum): 2.5 to 3.3 min each on 16 vCPUs (AMD EPYC), summing to 14 min.", "Together these used 38 vCPU-hours.", "These runs were for 5 cuts of its faces together."]}}